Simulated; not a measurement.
{"film": "amorphous GeSe", "guest": "Ni", "method": "Plane-wave PAW DFT in our DFT code, at Γ, in fixed periodic cells with one added atom of the guest. Many starts were proposed by a learned potential, and r²SCAN found every structure here, with a cutoff of 330 eV, coarse grids and a held total spin. Energies are single points at those structures, with a free spin and the program's search for lower electronic states, in r²SCAN, r²SCAN+rVV10 and PBEsol at 570 eV, and in HSE06 and DD-PBE0 at 510 eV. (The cutoffs are smooth, and the program's warnings quote their upper ends, 10% higher.) Another method may prefer another site, spin or path than r²SCAN's. DD-PBE0 is PBE0 with 1/ε∞ of exact exchange, here 0.11. A full shell with a wide gap was tested for a magnetic state only in r²SCAN. There is no spin–orbit coupling, and no thermal or zero-point term. A cell's highest filled and lowest empty Kohn–Sham levels are given where they lie at the guest, shifted for its images, which can put them outside the gap.", "cells": "The film is modelled by 6 periodic cells, with no surface, which were chosen from 10 for a low energy and a wide gap. First a learned NEP potential quenched them from the melt at a median rate of about 0.5 K/ps under 0.3 GPa, and the learned PET-MAD-S 1.6 annealed those. r²SCAN, in an earlier build of our DFT code, then aged each by keeping whichever of over 100 local disturbances lowered it, and r²SCAN+rVV10 relaxed it to zero stress. This record uses 2 of them.", "check_against_measurements": "We found no measured energy of solution or charge level to check these against. In As₂Se₃, cells with Cu, Ag or Au are stablest at −1 at mid-gap, while tracers of all three drift as about +1 in the real glass. In HSE06, +1 lies under 0.1 eV higher (4% of the gap or less). The guest's Bader charge is nearly the same at both, so the glass holds the two further electrons. Ten ions' bonds in silica, two silicate glasses and As₂Se₃ were a mean of 3.7% from those in X-ray absorption, and mostly too long, which missed our mark of 3%. The measured ions have compensating charges nearby, which these lack, and six are in a glass of another composition.", "known_errors": "Cells scatter by a median 0.14 eV, and in 10 trials another seed's first search moved the stablest energy by a mean of 0.15 eV (each about 6% of a typical one), and at worst by 0.65 eV. In cells four times as large, 9 energies at charge +1 moved by a mean of 0.02 eV (about 1%), 16 at +2 by 0.10 eV (2%), and 10 at higher charges by 0.25 eV (5%), and at worst by 0.53 eV. About a tenth of charged sites have a potential that is centred away from the guest, and can be further off. VASP's r²SCAN, at the same structures, differed from 21 energies of solution by a mean of 0.04 eV (1.5%). A search twice as hard found a site over 0.1 eV lower for 16 of 81 charges, and ended that much higher for 3. Real films have rarer and deeper sites, and other defects, than a few small cells do, and their density may differ.", "film_alone": {"atoms_in_a_cell": {"Ge": 52, "Se": 52}, "density_g_per_cm3": 4.72, "r²SCAN_permittivity_at_Γ_as_a_median_of_three_cells": {"static": 15.19, "optical": 8.98}, "gap_at_Γ_eV": {"r²SCAN": 0.98, "r²SCAN+rVV10": 0.97, "PBEsol": 0.78, "HSE06": 1.33, "DD-PBE0": 1.3}}, "definitions": "An energy of solution is that of moving one atom from its own crystal (ferromagnetic fcc Ni, relaxed in each semilocal method on a dense mesh), or from the vacuum, to the lowest site found in a cell. Any electrons go to or from the middle of that method's gap. A real contact sets another Fermi level, and each eV higher adds the charge × 1 eV, so a negative energy needn't mean that the metal dissolves. A charge is the whole cell's, and needn't be the guest's oxidation state. Its images are corrected by Kumagai and Oba's scheme. Charges from −1 to +3 were tried. A learned potential relaxed over 100 starts in a cell, in its voids and its bonds, and at each charge r²SCAN relaxed the lowest few and some others. The guest replaces no atom, so a slow reaction with the film could end lower. A charge has values only if r²SCAN leaves no loose electron, hole or spin in the film in at least half of the cells, though the film's own bonds may take up or give a pair of electrons. A level under 0 or over the gap lies in a band. Two of the film's atoms count as bonded up to 0.33 Å over their covalent radii's sum, unless both are Si, Ge, B or P and they share two or more N, O or C neighbours. A bond is listed as broken or made only if their distance also changes by over 0.5 Å, and a metal's contacts with metals, Si or Ge aren't listed.", "stablest_charge_at_mid-gap": {"r²SCAN": "0", "r²SCAN+rVV10": "0", "PBEsol": "0", "HSE06": "0", "DD-PBE0": "0"}, "its_mean_energy_of_solution_eV": {"from_its_crystal": {"r²SCAN": -0.36, "r²SCAN+rVV10": -0.39, "PBEsol": -0.53}, "from_the_free_atom": {"r²SCAN": -4.95, "r²SCAN+rVV10": -5.23, "PBEsol": -5.99, "HSE06": -3.73, "DD-PBE0": -4.49}}, "references'_moments_μB": {"the_free_atom": 2.0, "an_atom_of_its_crystal": {"r²SCAN": 0.7, "r²SCAN+rVV10": 0.7, "PBEsol": 0.6}}, "mean_charge_levels_over_the_valence_edge_eV": {"r²SCAN": {"+3/+2": -0.22, "+2/+1": 0.16, "+1/0": 0.34, "0/−1": 0.8}, "r²SCAN+rVV10": {"+3/+2": -0.22, "+2/+1": 0.15, "+1/0": 0.34, "0/−1": 0.78}, "PBEsol": {"+3/+2": -0.3, "+2/+1": 0.15, "+1/0": 0.26, "0/−1": 0.63}, "HSE06": {"+3/+2": -0.07, "+2/+1": 0.3, "+1/0": 0.56, "0/−1": 0.95}, "DD-PBE0": {"+3/+2": -0.1, "+2/+1": 0.35, "+1/0": 0.49, "0/−1": 0.97}}, "methods_agree_on": {"the_stablest_charge": true, "the_sign_from_its_crystal": true, "the_sign_from_the_free_atom": true}, "by_charge": {"−1": {"mean_from_its_crystal_eV": {"r²SCAN": -0.05, "r²SCAN+rVV10": -0.09, "PBEsol": -0.29}, "mean_from_the_free_atom_eV": {"r²SCAN": -4.64, "r²SCAN+rVV10": -4.94, "PBEsol": -5.75, "HSE06": -3.44, "DD-PBE0": -4.17}, "r²SCAN_lowest_sites": {"cell 1": {"from_its_crystal_eV": -0.08, "charge_correction_in_that_eV": 0.08, "film's_bonds_changed": {"broken": {"Ge–Ge": 1, "Ge–Se": 2}, "made": {"Ge–Se": 1}}, "neighbours_Å": "Ge 2.29, Ge 2.34, Ge 2.35, Se 2.36, Se 2.36", "guest's_Bader_charge_e": 0.07, "cell's_moment_μB": 1.0, "guest's_Hirshfeld_moment_μB": 0.38, "atoms_within_3.6_Å_of_the_guest_xyz": "Ge -1.57 -0.65 -1.54; Ge -0.96 0.70 2.01; Ge 1.65 -0.48 -1.60; Se -0.35 2.25 -0.62; Se 0.56 -1.87 1.33; Ge 1.93 2.84 -0.38"}, "cell 2": {"from_its_crystal_eV": -0.02, "charge_correction_in_that_eV": 0.09, "film's_bonds_changed": {"broken": {"Ge–Se": 3}, "made": {"Ge–Se": 2}}, "neighbours_Å": "Ge 2.29, Ge 2.41, Ge 2.43, Se 2.44, Se 2.45, Se 2.52", "guest's_Bader_charge_e": 0.14, "cell's_moment_μB": 1.0, "guest's_Hirshfeld_moment_μB": 0.38, "atoms_within_3.6_Å_of_the_guest_xyz": "Ge -0.04 1.65 -1.59; Ge 1.79 1.08 1.18; Ge 1.44 -0.88 -1.75; Se 0.20 -1.55 1.88; Se -1.84 -1.24 -1.04; Se -1.29 1.64 1.41"}}}, "0": {"mean_from_its_crystal_eV": {"r²SCAN": -0.36, "r²SCAN+rVV10": -0.39, "PBEsol": -0.53}, "mean_from_the_free_atom_eV": {"r²SCAN": -4.95, "r²SCAN+rVV10": -5.23, "PBEsol": -5.99, "HSE06": -3.73, "DD-PBE0": -4.49}, "r²SCAN_lowest_sites": {"cell 1": {"from_its_crystal_eV": -0.53, "film's_bonds_changed": {"broken": {"Ge–Ge": 1, "Ge–Se": 2}, "made": {"Ge–Se": 1}}, "neighbours_Å": "Ge 2.31, Se 2.31, Se 2.31, Ge 2.33, Ge 2.36", "guest's_Bader_charge_e": 0.06, "cell's_moment_μB": 0, "atoms_within_3.6_Å_of_the_guest_xyz": "Ge -0.93 0.62 2.01; Se 0.52 -1.84 1.29; Se -0.31 2.22 -0.57; Ge -1.59 -0.67 -1.56; Ge 1.64 -0.50 -1.62; Ge 1.98 2.80 -0.40"}, "cell 2": {"from_its_crystal_eV": -0.19, "film's_bonds_changed": {"broken": {"Ge–Se": 4, "Ge–Ge": 2}, "made": {"Ge–Se": 4}}, "neighbours_Å": "Ge 2.28, Ge 2.33, Ge 2.38, Se 2.43, Ge 2.44, Se 2.53", "guest's_Bader_charge_e": -0.07, "cell's_moment_μB": 0, "atoms_within_3.6_Å_of_the_guest_xyz": "Ge -1.11 -1.24 1.55; Ge 0.10 2.32 0.24; Ge 1.03 -2.02 -0.71; Se 1.08 0.03 -2.18; Ge 1.75 0.35 1.66; Se -2.22 0.73 -0.98"}}}, "+1": {"mean_from_its_crystal_eV": {"r²SCAN": -0.21, "r²SCAN+rVV10": -0.24, "PBEsol": -0.4}, "mean_from_the_free_atom_eV": {"r²SCAN": -4.8, "r²SCAN+rVV10": -5.08, "PBEsol": -5.86, "HSE06": -3.62, "DD-PBE0": -4.33}, "r²SCAN_lowest_sites": {"cell 1": {"from_its_crystal_eV": -0.2, "charge_correction_in_that_eV": 0.04, "film's_bonds_changed": {"broken": {"Ge–Ge": 2, "Ge–Se": 2}, "made": {"Ge–Se": 1}}, "neighbours_Å": "Ge 2.30, Se 2.31, Se 2.32, Ge 2.33, Ge 2.35", "guest's_Bader_charge_e": 0.06, "cell's_moment_μB": 1.0, "atoms_within_3.6_Å_of_the_guest_xyz": "Ge -0.95 0.65 2.00; Se 0.53 -1.85 1.29; Se -0.31 2.21 -0.61; Ge -1.59 -0.68 -1.55; Ge 1.66 -0.50 -1.60; Ge 1.97 2.82 -0.41"}, "cell 2": {"from_its_crystal_eV": -0.21, "charge_correction_in_that_eV": 0.05, "film's_bonds_changed": {"broken": {"Ge–Se": 3}, "made": {"Ge–Se": 2}}, "neighbours_Å": "Ge 2.30, Ge 2.42, Ge 2.42, Se 2.45, Se 2.46, Se 2.49", "guest's_Bader_charge_e": 0.14, "cell's_moment_μB": 1.0, "guest's_Hirshfeld_moment_μB": 0.37, "atoms_within_3.6_Å_of_the_guest_xyz": "Ge -0.01 1.61 -1.64; Ge 1.39 -0.96 -1.72; Ge 1.89 1.07 1.08; Se 0.10 -1.49 1.94; Se -1.83 -1.28 -1.05; Se -1.24 1.65 1.39; Ge -3.08 -1.57 0.98"}}}, "+2": {"mean_from_its_crystal_eV": {"r²SCAN": 0.13, "r²SCAN+rVV10": 0.1, "PBEsol": -0.16}, "mean_from_the_free_atom_eV": {"r²SCAN": -4.46, "r²SCAN+rVV10": -4.75, "PBEsol": -5.62, "HSE06": -3.26, "DD-PBE0": -4.02}, "r²SCAN_lowest_sites": {"cell 1": {"from_its_crystal_eV": 0.27, "charge_correction_in_that_eV": 0.19, "film's_bonds_changed": {"broken": {"Ge–Ge": 2, "Ge–Se": 2}, "made": {"Ge–Se": 2}}, "neighbours_Å": "Ge 2.30, Se 2.31, Se 2.32, Ge 2.33, Ge 2.35", "guest's_Bader_charge_e": 0.06, "cell's_moment_μB": 0, "atoms_within_3.6_Å_of_the_guest_xyz": "Ge -0.95 0.64 1.99; Se 0.53 -1.84 1.29; Se -0.32 2.21 -0.61; Ge -1.59 -0.68 -1.55; Ge 1.66 -0.51 -1.58; Ge 1.96 2.81 -0.42"}, "cell 2": {"from_its_crystal_eV": -0.02, "charge_correction_in_that_eV": 0.23, "film's_bonds_changed": {"broken": {"Ge–Se": 3}, "made": {"Ge–Se": 2}}, "neighbours_Å": "Ge 2.30, Ge 2.38, Se 2.39, Se 2.41, Ge 2.44, Se 2.52", "guest's_Bader_charge_e": 0.14, "cell's_moment_μB": 0, "atoms_within_3.6_Å_of_the_guest_xyz": "Ge -0.05 1.62 -1.63; Ge 1.82 1.07 1.11; Se -1.75 -1.24 -1.06; Se 0.08 -1.47 1.91; Ge 1.38 -1.01 -1.75; Se -1.27 1.68 1.39; Ge -3.05 -1.59 0.96"}}}, "+3": {"mean_from_its_crystal_eV": {"r²SCAN": 0.83, "r²SCAN+rVV10": 0.81, "PBEsol": 0.53}, "mean_from_the_free_atom_eV": {"r²SCAN": -3.76, "r²SCAN+rVV10": -4.04, "PBEsol": -4.93, "HSE06": -2.53, "DD-PBE0": -3.28}, "r²SCAN_lowest_sites": {"cell 1": {"from_its_crystal_eV": 1.05, "charge_correction_in_that_eV": 0.53, "film's_bonds_changed": {"broken": {"Ge–Ge": 2, "Ge–Se": 1}, "made": {"Ge–Se": 2}}, "neighbours_Å": "Se 2.30, Ge 2.34, Se 2.34, Ge 2.35, Ge 2.38", "guest's_Bader_charge_e": 0.15, "cell's_moment_μB": 1.0, "guest's_Hirshfeld_moment_μB": 0.46, "lowest_empty_level": {"over_the_film's_valence_edge_eV": -0.28, "share_on_the_guest": 0.32}, "atoms_within_3.6_Å_of_the_guest_xyz": "Se 0.50 -1.78 1.37; Ge -1.60 -0.63 -1.59; Se -0.35 2.23 -0.61; Ge -1.02 0.59 2.03; Ge 1.68 -0.52 -1.61; Ge 1.95 2.80 -0.43"}, "cell 2": {"from_its_crystal_eV": 0.61, "charge_correction_in_that_eV": 0.55, "film's_bonds_changed": {"broken": {"Ge–Se": 3}, "made": {"Ge–Se": 2}}, "neighbours_Å": "Ge 2.30, Ge 2.38, Se 2.39, Se 2.41, Ge 2.46, Se 2.55", "guest's_Bader_charge_e": 0.14, "cell's_moment_μB": 1.0, "guest's_Hirshfeld_moment_μB": 0.02, "atoms_within_3.6_Å_of_the_guest_xyz": "Ge -0.07 1.62 -1.63; Ge 1.85 1.05 1.07; Se -1.74 -1.25 -1.06; Se 0.09 -1.46 1.91; Ge 1.39 -1.01 -1.76; Se -1.33 1.66 1.40; Ge -3.03 -1.65 0.95"}}}}, "doubts": ["Some of these results are doubtful; see the notes after them."], "notes_on_the_results": {"doubts": ["At charge +1 in cell 1, in r²SCAN, r²SCAN+rVV10, PBEsol and HSE06, a hole lies in the film, or in a new bond between its anions.", "At charge +1 in cell 1, in DD-PBE0, much of the spin lies in the film, away from the guest.", "At charge +3 in cell 1, the program questions the state or energy in HSE06 and DD-PBE0 (changed_orbitals).", "At charge +3 in cell 2, in r²SCAN, r²SCAN+rVV10, PBEsol and HSE06, a hole lies in the film, or in a new bond between its anions.", "At charge +3 in cell 2, in DD-PBE0, much of the spin lies in the film, away from the guest."]}, "run_times": ["the guest's starting places, by geometry alone, 2 runs: 21 s each on 4 vCPUs (Intel Xeon).", "relaxations with a learned potential, and not DFT, 20 runs (105 atoms): 4 to 19 s each on one shared H100.", "relaxations at each charge, in r²SCAN at the searches' cutoff, in our DFT code, 2 runs (105 atoms): 264 to 343 s each on one H100.", "single points in r²SCAN, then r²SCAN+rVV10, then PBEsol, with the search for lower states, in our DFT code, 12 runs (104 to 105 atoms): 242 to 1,864 s each on 8 vCPUs (AMD EPYC, AMD EPYC 9755, Intel Xeon Platinum 8375C).", "single points in HSE06, then DD-PBE0, with the search for lower states, in our DFT code, 2 runs (104 atoms): 42 to 49 s each on one H200.", "single points in HSE06, then DD-PBE0, with the search for lower states, in our DFT code, 10 runs (105 atoms): 42 to 111 s each on one H100.", "relaxations of the film with the guest taken out, in r²SCAN at the searches' cutoff, in our DFT code, 2 runs (104 atoms): 1,108 to 1,360 s each on 4 vCPUs (AMD EPYC 9755).", "single points in r²SCAN, with the search for lower states, in our DFT code (104 atoms): 1,167 s on 8 vCPUs (Intel Xeon 6975P-C).", "the free atom in r²SCAN, in our DFT code (1 atoms): 366 s on 8 vCPUs (AMD EPYC).", "the free atom in r²SCAN+rVV10, in our DFT code (1 atoms): 402 s on 8 vCPUs (AMD EPYC).", "the free atom in PBEsol, in our DFT code (1 atoms): 344 s on 8 vCPUs (AMD EPYC).", "the free atom in HSE06, in our DFT code (1 atoms): 171 s on 8 vCPUs (AMD EPYC).", "the free atom in DD-PBE0, in our DFT code (1 atoms): 124 s on 8 vCPUs (Intel Xeon).", "the guest's own crystal, relaxed in r²SCAN, in our DFT code (1 atoms): 9 s on 8 vCPUs (AMD EPYC).", "the guest's own crystal, relaxed in r²SCAN+rVV10, in our DFT code (1 atoms): 8 s on 8 vCPUs (AMD EPYC).", "the guest's own crystal, relaxed in PBEsol, in our DFT code (1 atoms): 8 s on 8 vCPUs (AMD EPYC)."]}